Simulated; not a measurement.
{"formula": "Hg3TeS2F6", "space_group": "P-3m1", "property": "relaxed structure and formation energy", "method": {"name": "r²SCAN+rVV10", "program": "dft", "known_error": "On layered crystals in our tests, it missed measured formation enthalpies by 0.08 eV per atom and volumes by 1.9% on average; but in 131 F-rich crystals, r²SCAN+rVV10, mostly without a U, made every volume smaller than the measured one, by 6% on average. Its competing phases and elements may have used any of our builds. Put on one zero, their energies agreed within 0.13 meV per atom in nine of ten, but about one magnetic run in fifty ended in another state."}, "notes": ["The values with spin–orbit coupling rest on a further run, with no atom moved. All the others leave it out.", "The hull is built from a list of measured and predicted phases of these elements, in the same method. Most of those were relaxed by a learned potential and then loosely by DFT, which in a few left the potential's cell as it was.", "Our list of phases has no other structure of this formula, so none was compared.", "The gap of a halide in r²SCAN+rVV10 is typically 25 to 35% too narrow, by our tests."], "structure": {"cell": {"a": 7.769, "c": 4.638}, "sites": [["Hg", "3e", 0.5, 0, 0], ["Te", "1b", 0, 0, 0.5], ["S", "2d", "1/3", "2/3", 0.1677], ["F", "6i", 0.1287, 0.8713, 0.2564]], "relaxed_in": "r²SCAN+rVV10", "before_relaxation": {"source": "a calculated one, made by putting other elements into a structure from the Materials Project or the Crystallography Open Database and relaxing it with the learned potential PET-OMat", "space_group": "P-3m1", "cell": {"a": 7.765, "c": 5.407}, "sites": [["Hg", "3e", 0.5, 0, 0], ["Te", "1b", 0, 0, 0.5], ["S", "2d", "1/3", "2/3", 0.1564], ["F", "6i", 0.1271, 0.8729, 0.2788]]}}, "values": {"formation_energy_eV_per_atom": -1.387, "energy_above_hull_meV_per_atom": 98, "cohesive_energy_eV_per_atom": 2.74, "band_gap_eV": 1.58, "gap_is_direct": false, "least_direct_gap_eV": 1.77, "density_g_per_cm3": 6.21, "volume_Å3_per_atom": 20.21, "magnetic_order": "none", "formation_energy_with_spin_orbit_eV_per_atom": -1.379, "band_gap_with_spin_orbit_eV": 1.58, "least_direct_gap_with_spin_orbit_eV": 1.77, "dimensions_of_bonding": 2, "is_polar": false, "nearest_neighbours_Å": {"Te–F": 2.07, "Hg–S": 2.37}, "neighbours": {"Hg": "2 S at 2.37 Å (180° apart)", "Te": "6 F at 2.07 Å [TeF₆ octahedron]", "S": "3 Hg at 2.37 Å", "F": "1 Te at 2.07 Å"}, "shortest_distances_of_other_pairs_Å": {"Hg–Hg": 3.88}, "lowest_mixture_of_other_formulas": [{"formula": "Hg3S2F2", "space_group": "I2_13", "share_of_atoms": 0.583, "formation_energy_eV_per_atom": -0.923, "structure_is_from": "the Materials Project"}, {"formula": "TeF4", "space_group": "P2_12_12_1", "share_of_atoms": 0.417, "formation_energy_eV_per_atom": -2.272, "structure_is_from": "the Materials Project"}], "energy_above_that_mixture_meV_per_atom": 98}, "notes_on_the_results": {"notes": ["DFT reaches this structure both by itself and after a learned potential has taken the relaxation's first steps. No distortion of lower symmetry was looked for, except any that an order of spins or orbitals brings, so the crystal may be unstable against one.", "The strongest bonds, judged by their lengths, form layers and separate TeF₆ groups, and the shortest contact between those is S–F at 2.78 Å.", "The formation energy is relative to solid Hg, trigonal Te, orthorhombic S₈ and F₂ molecules.", "No moments survive from a start with parallel spins.", "The band gap is indirect, from H to a point near k = (0.02, 0.18, 0.02). The least direct gap lies at a point near k = (0, 0.25, 0.05). Here k is in the reciprocal axes of the conventional cell."]}, "run_times": {"relaxation_and_ground_state": ["The learned potential PET-MAD, first guess at the structure, which DFT may not use (12 atoms): 16 s on 4 vCPUs (AMD EPYC).", "r²SCAN+rVV10 single point, 3 runs (12 atoms, 36 k-points): from 5 s to 12 s (spin-polarised) on 4 vCPUs (Intel Xeon), summing to 29 s.", "r²SCAN+rVV10 relaxation, 3 runs (12 atoms, 36 k-points): from 11 s (2 steps) to 23 s (7 steps) on 4 vCPUs (Intel Xeon), summing to 57 s.", "r²SCAN+rVV10 relaxation (12 atoms, 200 k-points, 2 steps): 7 s on 16 vCPUs (Intel Xeon).", "r²SCAN+rVV10 single point with band energies (12 atoms, 36 k-points, bands at 56 k-points): 8 s on 16 vCPUs (Intel Xeon).", "r²SCAN+rVV10 single point with band energies, 2 runs (12 atoms, 36 k-points): 14 s (bands at 31 k-points) and 17 s (bands at 46 k-points) on 4 vCPUs (Intel Xeon).", "r²SCAN+rVV10+SOC single point with band energies (12 atoms, 36 k-points, bands at 13 k-points): 6 s on 16 vCPUs (AMD EPYC).", "Together these used 14 vCPU-minutes."]}}